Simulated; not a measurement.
{"formula": "Y6NiZn5", "space_group": "Cmmm", "property": "orbital make-up of the electronic states", "method": {"name": "r²SCAN, with Löwdin's projections of the states", "program": "our DFT code", "known_error": "In our tests on 61 crystals, our DFT code and VASP agreed within 0.05 eV on a centre and 1 point on a share nine times in ten, but another choice of orbitals often changes a share by 10 to 60% of itself, and typically moves a centre by 0.1 eV, or by 0.3 for an early metal's d and 0.7 for a metal's p."}, "notes": ["Our DFT code projects the states on free atoms' orbitals, made orthogonal by Löwdin's method, and our own script averages over energy, so counts and shares are approximate.", "A shell's centre is the mean energy of the middle 80% of its filled states, over all its element's atoms, and its marks are the means around their 10% and 90% points. Its count includes its share of the bonds, so a formally empty shell has one too.", "In our tests against measurement (in arXiv:1505.05245 and arXiv:2007.11150), r²SCAN put the d states of Zn and Cd 1.6 to 3.2 eV too high.", "Energies are from the Fermi level, and states are counted down to −12 eV, or −17 for Y 4d and Zn 3d. A shell may have gaps between its marks, so its centre is a mean and needn't be a level. Weight in a distant band can pull a mark far out, and the centre too.", "Densities of states are of both spins, and are converged to about 5%, except beside narrow peaks and in dips. Those at the Fermi level are averaged over about 0.1 eV, so beside a steep edge they take in its tail.", "The rest of the states lies in shells that aren't named, such as most elements' outer s, or in no orbital, as between the atoms. Most metals' empty p shells aren't projected on, so their neighbours' counts and shares take in part of that weight.", "The d shell of Y is wide enough to take in part of the neighbours' states, so its weight in the filled states and at the Fermi level can be too high."], "values": {"filled_shells": {"Y 4d": {"electrons_per_atom": 2.5, "centre_eV": -1.84, "lower_mark_eV": -4.6, "upper_mark_eV": -0.3}, "Ni 3d": {"electrons_per_atom": 8.9, "centre_eV": -1.82, "lower_mark_eV": -2.1, "upper_mark_eV": -1.2}, "Zn 3d": {"electrons_per_atom": 9.9, "centre_eV": -7.27, "lower_mark_eV": -7.4, "upper_mark_eV": -7.1}}, "states_at_the_fermi_level_per_eV_per_atom": 0.72, "mean_states_per_eV_per_atom_in_ranges_from_the_fermi_level": {"−1.5 to 0 eV": 0.69, "−0.3 to 0 eV": 0.63, "0 to 0.3 eV": 0.74, "0 to 1.5 eV": 0.68}, "shares_at_the_fermi_level_percent": {"Y 4d": 67, "Ni 3d": 4, "Zn 3d": 1, "the rest": 28}, "states_at_the_fermi_level_per_eV_per_atom_of_its_element": {"Y 4d": 0.96, "Ni 3d": 0.34, "Zn 3d": 0.015}}, "structure": {"cell": {"a": 4.996, "b": 14.963, "c": 7.063}, "sites": [["Y", "4k", 0, 0, 0.2416], ["Y", "8n", 0, 0.3376, 0.2456], ["Ni", "2b", 0.5, 0, 0], ["Zn", "2c", 0.5, 0, 0.5], ["Zn", "4i", 0, 0.1722, 0], ["Zn", "4j", 0, 0.169, 0.5]], "relaxed_in": "r²SCAN", "starting_structure": "a calculated one from the Alexandria database"}, "ground_state": {"method": "r²SCAN", "program": "our DFT code", "energy_above_hull_meV_per_atom": 12, "magnetic_order": "none"}, "notes_on_the_results": {"notes": ["Within 1.5 eV of the Fermi level the density of states, per eV and atom and averaged over about 0.1 eV, is highest (1.11) at the upper end of that range. Within 1.5 eV of the Fermi level it is lowest (0.18) at +0.95 eV."]}, "run_times": {"this_property": ["Our DFT code, r²SCAN single point with density of states (12 atoms, 320 k-points, 1,960-point k-mesh for the density of states): 54 s on 16 vCPUs (AMD EPYC)."]}}